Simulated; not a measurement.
{"formula": "Ca2Fe22O33", "space_group": "P1", "property": "Bader charges", "method": {"name": "r²SCAN+U (U = 2.5 eV on Fe), with Bader's analysis of the density", "program": "our DFT code", "known_error": "In our tests on over 100 crystals, our DFT code's and VASP's mean charges of an element differed by 0.01 e in the median, and by about 0.3 e at most, in perchlorates, where our DFT code's match a calculation with all the electrons."}, "notes": ["Sites are numbered by element in the order of the structure's list, and are given only where an element's atoms differ by 0.05 e or more.", "A Bader charge is not an oxidation state: in a salt it's usually smaller, and in an alloy it also counts how the atoms share the space.", "Our own script averages the atoms' charges, and gives any maximum of the density on a bond between two like atoms of a non-metal or metalloid to those atoms.", "The remaining notes are on the crystal's structure and ground state.", "In our tests on oxides, the gap in r²SCAN with a U missed measured ones by 0.5 eV on average, and was about as often too wide as too narrow.", "r²SCAN+U can choose the wrong magnetic order, or give one to a crystal that really has none.", "With a U, an order of the d orbitals can distort a crystal far more than it really does."], "caution": "The crystal's structure or ground state is in some doubt; see the notes after the results.", "structure": {"cell": {"a": 5.932, "b": 5.941, "c": 20.951, "alpha": 82.11, "beta": 82.01, "gamma": 60.18}, "sites": [["Ca", "1a", 0, 0, 0], ["Ca", "1a", 0.0928, 0.0908, 0.7069], ["Fe", "1a", 0.0464, 0.045, 0.3534], ["Fe", "1a", 0.0462, 0.5451, 0.3534], ["Fe", "1a", 0.0471, 0.3648, 0.8533], ["Fe", "1a", 0.1363, 0.6126, 0.591], ["Fe", "1a", 0.1624, 0.155, 0.5034], ["Fe", "1a", 0.2534, 0.2545, 0.2353], ["Fe", "1a", 0.342, 0.3434, 0.9673], ["Fe", "1a", 0.3865, 0.7022, 0.8534], ["Fe", "1a", 0.4226, 0.4248, 0.7117], ["Fe", "1a", 0.4493, 0.474, 0.117], ["Fe", "1a", 0.4751, 0.9578, 0.1156], ["Fe", "1a", 0.5148, 0.5186, 0.44], ["Fe", "1a", 0.5463, 0.0453, 0.3534], ["Fe", "1a", 0.5779, 0.5716, 0.2668], ["Fe", "1a", 0.6209, 0.6383, 0.59], ["Fe", "1a", 0.6416, 0.1319, 0.591], ["Fe", "1a", 0.6699, 0.6643, 0.9951], ["Fe", "1a", 0.7089, 0.0416, 0.8536], ["Fe", "1a", 0.7515, 0.7466, 0.7395], ["Fe", "1a", 0.8394, 0.8353, 0.4716], ["Fe", "1a", 0.9301, 0.9352, 0.2035], ["Fe", "1a", 0.9567, 0.4532, 0.1158], ["O", "1a", 0.0054, 0.407, 0.9521], ["O", "1a", 0.0472, 0.0232, 0.8529], ["O", "1a", 0.0868, 0.4587, 0.7546], ["O", "1a", 0.1098, 0.6006, 0.1727], ["O", "1a", 0.1185, 0.1164, 0.174], ["O", "1a", 0.1844, 0.7017, 0.408], ["O", "1a", 0.1993, 0.1789, 0.4105], ["O", "1a", 0.2834, 0.7446, 0.6435], ["O", "1a", 0.311, 0.312, 0.0636], ["O", "1a", 0.3122, 0.2786, 0.6435], ["O", "1a", 0.3446, 0.8094, 0.0634], ["O", "1a", 0.3935, 0.3715, 0.8621], ["O", "1a", 0.3939, 0.9064, 0.2992], ["O", "1a", 0.4025, 0.6401, 0.9503], ["O", "1a", 0.4032, 0.3804, 0.2953], ["O", "1a", 0.4559, 0.685, 0.7566], ["O", "1a", 0.4848, 0.4805, 0.532], ["O", "1a", 0.4948, 0.9774, 0.5349], ["O", "1a", 0.5976, 0.1184, 0.1719], ["O", "1a", 0.6079, 0.6099, 0.1748], ["O", "1a", 0.6355, 0.0072, 0.9506], ["O", "1a", 0.689, 0.7101, 0.4115], ["O", "1a", 0.6914, 0.0838, 0.7564], ["O", "1a", 0.6989, 0.1838, 0.4077], ["O", "1a", 0.7025, 0.7267, 0.8451], ["O", "1a", 0.7475, 0.3093, 0.6437], ["O", "1a", 0.7796, 0.3452, 0.0636], ["O", "1a", 0.7815, 0.7786, 0.6433], ["O", "1a", 0.8102, 0.7813, 0.0628], ["O", "1a", 0.8932, 0.9115, 0.2963], ["O", "1a", 0.9082, 0.3882, 0.2988], ["O", "1a", 0.9765, 0.4898, 0.5342], ["O", "1a", 0.9791, 0.9687, 0.5328]], "relaxed_in": "r²SCAN+U (U = 2.5 eV on Fe)", "starting_structure": "a measured one from the Crystallography Open Database"}, "values": {"mean_charges_e": {"Ca": 1.62, "Fe": 1.8, "O": -1.3}, "charges_of_unlike_sites_e": {"Fe1": 1.9, "Fe2": 1.5, "Fe3": 1.46, "Fe4": 1.91, "Fe5": 1.82, "Fe6": 1.5, "Fe7": 1.83, "Fe8": 1.87, "Fe9": 1.9, "Fe10": 1.9, "Fe11": 1.91, "Fe12": 1.81, "Fe13": 1.89, "Fe14": 1.81, "Fe15": 1.9, "Fe16": 1.91, "Fe17": 1.9, "Fe18": 1.86, "Fe19": 1.83, "Fe20": 1.5, "Fe21": 1.82, "Fe22": 1.91, "O1": -1.3, "O2": -1.35, "O3": -1.3, "O4": -1.3, "O5": -1.31, "O6": -1.3, "O7": -1.3, "O8": -1.29, "O9": -1.3, "O10": -1.28, "O11": -1.29, "O12": -1.29, "O13": -1.3, "O14": -1.3, "O15": -1.3, "O16": -1.3, "O17": -1.3, "O18": -1.3, "O19": -1.3, "O20": -1.3, "O21": -1.31, "O22": -1.3, "O23": -1.31, "O24": -1.3, "O25": -1.29, "O26": -1.29, "O27": -1.29, "O28": -1.3, "O29": -1.29, "O30": -1.3, "O31": -1.3, "O32": -1.3, "O33": -1.31}, "mean_basin_volumes_Å3": {"Ca": 12.2, "Fe": 8.5, "O": 12.8}}, "ground_state": {"method": "r²SCAN+U", "program": "our DFT code", "energy_above_hull_meV_per_atom": 18, "magnetic_order": "ferrimagnetic"}, "notes_on_the_results": {"notes": ["The remaining notes are on the crystal's structure and ground state.", "An atom of Fe has a shortest bond of 2.04 Å, against 2.18 in the starting structure.", "The crystal's relaxation began in space group R32 with 57 atoms in the primitive cell, and didn't keep that symmetry."]}, "run_times": {"this_property": ["Our DFT code, r²SCAN+U single point with Bader charges (57 atoms, 70 k-points, spin-polarised): 48 min on 16 vCPUs (AMD EPYC)."]}}